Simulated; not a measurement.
{"formula": "Ni31Si12", "space_group": "P321", "property": "the elastic constants, and the bulk, shear and Young's moduli", "method": {"name": "small strains, starting from the crystal as relaxed in LDA", "program": "our DFT code", "run_in": "LDA", "as_run": ["Our DFT code strained the relaxed crystal, in LDA."], "in_general": "The cell is strained slightly along each independent direction, its atoms are relaxed, and the elastic constants are read from the stresses, in the ground state's own method and magnetic order. The moduli are Hill's means for a dense polycrystal at 0 K. They say how a perfect crystal gives at first, and nothing of when it yields or breaks. Our DFT code, VASP or ABINIT gives the forces and stresses, and our own scripts fit the constants to them. Outside our DFT code they also relax the atoms, and they correct VASP's stress for its cutoff."}, "notes": ["Our DFT code strained the relaxed crystal, in LDA."], "values": {"bulk_modulus_in_GPa": 244, "shear_modulus_in_GPa": 78, "Young's_modulus_in_GPa": 211}, "structure": {"cell": {"a": 6.528, "c": 12.002}, "sites": [["Ni", "1a", 0, 0, 0], ["Ni", "2c", 0, 0, 0.4026], ["Ni", "2d", "1/3", "2/3", 0.0671], ["Ni", "2d", "1/3", "2/3", 0.5721], ["Ni", "6g", 0.0337, 0.3582, 0.1951], ["Ni", "6g", 0.0369, 0.7023, 0.6976], ["Ni", "6g", 0.0588, 0.6923, 0.9032], ["Ni", "6g", 0.0752, 0.4086, 0.4041], ["Si", "2c", 0, 0, 0.2065], ["Si", "2d", "1/3", "2/3", 0.2748], ["Si", "2d", "1/3", "2/3", 0.7758], ["Si", "3e", 0.3513, 0, 0], ["Si", "3f", 0.6814, 0, 0.5]], "relaxed_in": "LDA", "starting_structure": "a measured one from the Crystallography Open Database"}, "notes_on_the_results": {"notes": ["Elastic constants in GPa (atoms relaxed under strains of about 2%, x along a and y in the plane of a and b): C₁₁ = 365, C₁₂ = 200, C₁₃ = 177, C₃₃ = 359, C₄₄ = 66.7, C₁₄ = −1.8.", "A polycrystal, by Hill's mean: bulk modulus 244 GPa, shear modulus 77.9 GPa, Young's modulus 211 GPa, Poisson's ratio 0.36."]}, "run_times": {"this_calculation": ["Our DFT code, LDA relaxation in a fixed cell for the elastic constants, 4 runs (43 atoms, 600 k-points): from 31 min (4 steps) to 57 min (5 steps) on 16 vCPUs, summing to 2.9 h."]}}